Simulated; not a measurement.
{"material": "amorphous Si₄₇Y₃₁Al₂₂ oxide", "nominal_atomic_percent": {"Al": 8.04, "O": 63.44, "Si": 17.18, "Y": 11.33}, "how_its_cells_were_made": "The learned potential PET-MAD-S 1.6 cooled 6 melts of about 101 atoms (starting temperature 3600 to 4300 K) at 79 to 94 K/ps, with its pressure corrected to DFT's, to 45% of their starting temperature, and then to 300 K in a few ps. VASP, in r²SCAN+rVV10 without spin, then relaxed each glass's atoms and volume at 0 K. Springs kept the hot anions from pairing. So fast a quench leaves more disorder than a real glass has, and the composition may really crystallise or unmix.", "cell": "Number 5 of 6. One cell's values scatter about the glass's.", "atoms_in_the_cell": {"Al": 9, "O": 64, "Si": 17, "Y": 11}, "structure": {"method": "A learned potential's quench, last relaxed in r²SCAN+rVV10 by our DFT code.", "cubic_cell_side_angstrom": 10.697, "positions_angstrom": {"Al": [[10.64, 4.73, 7.11], [10.42, 10.17, 6.83], [3.07, 7.26, 4.4], [5.55, 1.11, 1.64], [8.11, 10.51, 2.03], [6.0, 7.22, 0.08], [9.24, 9.58, 10.06], [5.67, 6.54, 3.54], [8.4, 7.5, 2.05]], "O": [[2.72, 8.0, 6.1], [2.1, 2.13, 0.81], [3.91, 0.59, 2.12], [5.87, 2.68, 2.11], [9.12, 0.19, 3.42], [6.39, 10.42, 2.31], [5.78, 8.31, 6.78], [4.42, 6.31, 5.13], [10.67, 8.44, 7.12], [8.64, 6.64, 6.54], [6.21, 4.84, 6.47], [6.63, 7.16, 1.76], [8.23, 1.13, 0.93], [4.46, 6.43, 10.49], [0.77, 9.88, 5.24], [9.37, 6.24, 1.42], [9.22, 10.28, 8.26], [0.47, 6.05, 8.17], [2.36, 1.95, 5.79], [3.63, 4.16, 6.35], [0.96, 4.96, 5.72], [9.64, 5.76, 4.4], [8.81, 9.08, 1.27], [0.13, 10.03, 10.64], [5.84, 4.76, 3.48], [0.46, 3.21, 7.79], [5.19, 8.84, 0.14], [7.31, 6.47, 4.3], [1.45, 8.06, 1.25], [9.22, 8.01, 3.59], [1.34, 6.98, 3.95], [1.1, 4.61, 3.07], [0.84, 0.6, 7.65], [1.21, 0.45, 2.45], [9.13, 5.04, 9.69], [3.02, 10.37, 6.67], [2.71, 4.86, 9.75], [5.61, 0.84, 10.61], [4.23, 6.15, 7.85], [7.42, 1.95, 4.78], [0.55, 4.53, 0.56], [3.1, 1.82, 8.39], [9.66, 2.74, 3.99], [7.62, 2.73, 9.54], [6.85, 6.89, 9.28], [5.09, 10.22, 8.58], [9.48, 0.79, 5.94], [2.88, 9.17, 3.98], [7.04, 1.45, 7.34], [7.94, 8.75, 5.53], [8.95, 3.62, 1.19], [2.64, 10.15, 0.31], [8.91, 4.0, 6.87], [5.65, 8.35, 4.07], [9.66, 7.92, 9.42], [4.99, 2.06, 6.09], [3.93, 6.98, 2.79], [3.89, 3.01, 3.89], [6.0, 10.53, 5.35], [1.65, 8.26, 9.25], [5.29, 4.17, 9.14], [10.09, 2.13, 10.12], [3.84, 4.36, 1.68], [7.42, 9.62, 9.82]], "Si": [[1.41, 9.09, 10.69], [2.3, 9.45, 5.49], [8.64, 2.42, 0.08], [4.84, 3.73, 2.74], [0.57, 5.54, 4.3], [2.28, 1.11, 7.19], [4.18, 5.32, 9.34], [9.01, 1.37, 4.52], [4.69, 5.38, 6.43], [6.32, 8.95, 5.4], [0.25, 7.58, 8.45], [9.67, 5.0, 0.48], [2.43, 0.68, 1.41], [8.63, 7.18, 4.96], [3.67, 2.83, 5.46], [6.4, 1.28, 5.89], [5.88, 10.05, 9.97]], "Y": [[9.34, 1.93, 7.95], [2.39, 5.79, 1.3], [3.91, 8.48, 7.93], [5.35, 1.99, 8.69], [0.38, 9.14, 3.08], [7.45, 4.89, 8.43], [7.94, 8.3, 7.85], [0.33, 2.78, 2.21], [7.88, 4.36, 4.89], [1.46, 3.1, 9.62], [4.54, 9.11, 2.34]]}}, "density": {"method": "The volume that VASP's r²SCAN+rVV10 gave after the learned potential's quench.", "known_error": "It was 4% from the measured density (root mean square) in 45 oxide glasses and dense films.", "g_per_cm3": 3.69}, "thermal_conductivity": {"method": "Calculated by the harmonic theory of Allen and Feldman, in r²SCAN+rVV10 without spin, by our plane-wave PAW DFT code. That relaxed the cell's atoms again at its volume, to 0.003 eV/Å, and found its force constants by perturbation theory, at 500 eV and Γ. They were interpolated to 4×4×4 wavevectors, with the long-ranged forces of the Born charges. A mode's diffusivity sums its couplings to the others by the heat flux, and we gave that sum's delta function a Gaussian's standard deviation of 1.4 meV, which is four spacings of the lower half of the modes. The modes have Bose–Einstein statistics, and the structure is frozen at every temperature. Anharmonicity, the long free paths of sound waves, any electrons' heat and a film's interfaces are left out.", "known_error": "It usually reads low, and it failed its check on films. For about 55 bulk oxide glasses at room temperature, it gave a median 0.8 of the measured value, and 0.65 to 1.1 for eight in ten. About a quarter of those were measured as diffusivities, which we multiplied by our own heat capacities. For 19 oxide and nitride films the median was 0.8 too, but that range was 0.5 to 1.6, and it predicted the changes between one laboratory's films no better than assuming none. In–Zn and In–Ga–Zn oxides read 0.45 to 0.75, and no oxide of Hf or Zr could be checked. Other temperatures are nearly unchecked, and the cold values can be much lower still, as Si₃N₄'s was at 100 K.", "at_300_k_w_per_m_k": 0.893, "along_x_y_and_z_at_300_k_w_per_m_k": [0.825, 1.01, 0.841], "by_temperature_w_per_m_k": {"100 K": 0.432, "150 K": 0.611, "200 K": 0.737, "250 K": 0.827, "300 K": 0.893, "400 K": 0.98, "500 K": 1.03, "600 K": 1.06}}, "dielectric_response": {"method": "Perturbation theory in r²SCAN+rVV10 by our DFT code, on a shifted 2×2×2 mesh, with the ions' part from the harmonic modes at Γ. One soft mode can dominate that part in a cell.", "known_error": "These weren't themselves checked against measurements. In 356 oxide cells both constants were a median 2% above those of a method in VASP, whose static constant erred by about 25% against measured oxides. That one was 1.6 to 1.8 times too high for five of nine films with much La or Zr, and only 0.4 to 0.6 of the four highest measured constants, those of Nb₂O₅, SrTa₂O₆, LaLuO₃ and a bismuth borate.", "electronic_dielectric_constant": 2.98, "static_dielectric_constant": 9.99, "mean_born_charges_e": {"Al": 2.83, "O": -1.89, "Si": 3.21, "Y": 3.7}}, "run_times": ["r²SCAN+rVV10 relaxation, perturbation theory with a field and Allen–Feldman sums in our DFT code (101 atoms): 412 s on 16 vCPUs (AMD EPYC)."]}